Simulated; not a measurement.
{"formula": "Li2SiF6", "space_group": "P321", "property": "Seebeck coefficient against doping and temperature", "of": {"carriers": "electrons"}, "method": {"name": "Boltzmann equation at a constant relaxation time, on r²SCAN's bands with spin–orbit coupling", "program": "The DFT code and BoltzTraP2 26.3.1", "known_error": "In our only tests with gaps over 1 eV in r²SCAN, on three oxides and TiCoSb, whose gaps reach 2.2 eV, it fell short of all 14 measured coefficients, typically by a third."}, "notes": ["BoltzTraP2 interpolated the bands from 39 k-points that symmetry leaves distinct, and misses further points near the edges by about 2 meV.", "Each mass is that of one parabolic band with as many electrons and the same conductivity or Seebeck coefficient.", "The values without an axis are for grains of all orientations side by side.", "While one sign of carrier conducts, the coefficient depends on how the relaxation time changes with energy, and not on its length. The second set of values has scattering in proportion to the density of states, which in doped crystals missed measurements by more, nearly always falling short, and sometimes had the wrong sign.", "The highest power factor is sought among the dopings of 10¹⁷ to 10²¹ per cm³ that give the coefficient the carriers' own sign, and leave the Fermi level within 0.5 eV of the gap.", "Doping only moves the Fermi level in the static crystal's bands, which is crude at 10²¹ per cm³. Phonon drag and polarons are left out, and whether the crystal can be so doped or so heated isn't calculated.", "The remaining notes are on the crystal's structure and ground state.", "The gap of a halide in r²SCAN is typically 25 to 35% too narrow, by our tests."], "caution": "Some of these results are doubtful; see the notes after them.", "structure": {"cell": {"a": 8.164, "c": 4.505}, "sites": [["Li", "3e", 0.3681, 0, 0], ["Li", "3f", 0.7028, 0, 0.5], ["Si", "1a", 0, 0, 0], ["Si", "2d", "1/3", "2/3", 0.5114], ["F", "6g", 0.0943, 0.197, 0.7869], ["F", "6g", 0.1372, 0.5823, 0.7261], ["F", "6g", 0.2261, 0.4697, 0.2972]], "relaxed_in": "r²SCAN", "starting_structure": "a calculated one from the Materials Project"}, "values": {"net_doping_per_cm3": [1e+18, 1e+19, 1e+20, 1e+21], "seebeck_coefficient_microvolt_per_K": {"300 K": [-440, -247, -88, null], "600 K": [-531, -335, -154, null], "900 K": [-586, -389, -200, null]}, "seebeck_coefficient_with_scattering_by_density_of_states_microvolt_per_K": {"300 K": [-389, -201, -60, null], "600 K": [-483, -288, -116, null], "900 K": [-538, -341, -159, null]}, "seebeck_coefficient_by_axis_microvolt_per_K": {"a": {"300 K": [-439, -246, -87, null], "600 K": [-530, -334, -154, null], "900 K": [-586, -389, -201, null]}, "c": {"300 K": [-442, -249, -89, null], "600 K": [-533, -336, -154, null], "900 K": [-586, -388, -199, null]}}, "conductivity_over_relaxation_time_1e18_per_ohm_m_s": {"300 K": [0.042, 0.42, 4.1, null], "600 K": [0.041, 0.41, 4.0, null], "900 K": [0.041, 0.41, 4.0, null]}, "conductivity_over_relaxation_time_by_axis_1e18_per_ohm_m_s": {"a": {"300 K": [0.043, 0.42, 4.1, null], "600 K": [0.041, 0.41, 4.1, null], "900 K": [0.041, 0.41, 4.0, null]}, "c": {"300 K": [0.041, 0.41, 4.1, null], "600 K": [0.041, 0.41, 4.0, null], "900 K": [0.04, 0.4, 4.0, null]}}, "fermi_level_above_the_conduction_band_bottom_eV": {"300 K": [-0.07, 0.0, 0.11, null], "600 K": [-0.19, -0.06, 0.09, null], "900 K": [-0.33, -0.15, 0.06, null]}, "conductivity_mass_in_electron_masses": {"300 K": [0.67, 0.67, 0.69, null], "600 K": [0.68, 0.69, 0.7, null], "900 K": [0.69, 0.69, 0.7, null]}, "seebeck_mass_in_electron_masses": {"300 K": [0.66, 0.66, 0.67, null], "600 K": [0.67, 0.67, 0.68, null], "900 K": [0.68, 0.68, 0.69, null]}, "highest_power_factor_over_relaxation_time_1e10_W_per_m_K2_s": {"300 K": 3.4, "600 K": 9.8, "900 K": 19}, "doping_at_that_power_factor_per_cm3": {"300 K": 5e+19, "600 K": 2e+20, "900 K": 3e+20}, "seebeck_coefficient_at_that_power_factor_microvolt_per_K": {"300 K": -130, "600 K": -122, "900 K": -124}, "gap_of_these_bands_eV": 9.58}, "ground_state": {"method": "r²SCAN", "program": "dft", "energy_above_hull_meV_per_atom": 0, "magnetic_order": "none"}, "notes_on_the_results": {"notes": ["The bands have a gap of 9.58 eV, against a gap of 9.58 eV without spin–orbit coupling.", "Within 0.3 eV of their bottom, the conduction bands have minima at Γ (one valley).", "A null Seebeck coefficient at one doping is where the Fermi level would lie over 0.5 eV beyond the gap, which wasn't calculated."]}, "run_times": {"this_property": ["r²SCAN+SOC single point with band energies, 2 runs (27 atoms, 36 k-points): 43 s (bands at 27 k-points) and 49 s (bands at 36 k-points) on 16 vCPUs (Intel Xeon).", "BoltzTraP2, band interpolation and Boltzmann transport (27 atoms, 48 bands, 39 irreducible k-points): 6 s on 4 vCPUs (AMD EPYC).", "BoltzTraP2, band interpolation and search for valleys (27 atoms, 48 bands, 39 irreducible k-points): 2 s on 4 vCPUs (AMD EPYC).", "Together these used 25 vCPU-minutes."]}}